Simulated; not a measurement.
{"formula": "Y2PtAl3", "space_group": "P6_3/mmc", "property": "electric field gradients and quadrupole couplings", "method": {"name": "r²SCAN", "program": "dft", "known_error": "These runs use's own PAW data, which differ from the ground state's."}, "notes": ["The gradients are for atoms at rest. Vzz is the tensor's principal value of largest size. A coupling is the size of eQVzz/h, for the isotope's tabulated quadrupole moment Q (Stone, IAEA, INDC(NDS)-0833, 2021).", "Spin–orbit coupling is left out, which can move the gradients at and beside Pt. In our tests it moved some heavy elements' by next to nothing, and Bi's in Bi₂Se₃ by over half.", "We haven't compared a gradient at Pt with measurement, so the known error doesn't cover it."], "caution": "Some of these results are doubtful; see the notes after them.", "structure": {"cell": {"a": 5.531, "c": 8.741}, "sites": [["Y", "4f", "1/3", "2/3", 0.0636], ["Pt", "2a", 0, 0, 0], ["Al", "6h", 0.8338, 0.6676, 0.25]], "relaxed_in": "r²SCAN", "starting_structure": "a calculated one from the Alexandria database"}, "values": {"sites": {"Y": {"Vzz_1e21_V_per_m2": 2.12, "asymmetry": 0.0}, "Pt": {"Vzz_1e21_V_per_m2": 3.31, "asymmetry": 0.0, "Vzz_axis": "along c"}, "Al": {"Vzz_1e21_V_per_m2": 1.26, "asymmetry": 0.61, "isotope": "27Al", "quadrupole_coupling_size_MHz": 4.48, "highest_NQR_line_MHz": 1.27}}}, "ground_state": {"method": "r²SCAN", "program": "dft", "energy_above_hull_meV_per_atom": 47, "magnetic_order": "none", "kind_of_order_is_decided_in_this_method": false}, "notes_on_the_results": {"notes": ["By Löwdin's projections in the DFT code, Pt's d orbitals hold 8.97 electrons, and dxy + dx²−y² − (dxz + dyz)/2 − dz² is +0.04, with z along the axis of Vzz. These counts move charge from anions to cations, so they compare only between sites with like neighbours, and to about 0.03 electron. A positive imbalance makes Vzz more positive, but uneven p orbitals, which aren't counted, often outweigh it.", "The gradient at Pt is what is left of large parts that cancel.", "At Y and Al, a coarser mesh of k-points may change the gradient by up to a quarter, or by 0.04 × 10²¹ V/m² where it is small.", "The remaining notes are on the crystal's structure and ground state.", "The magnetic order is undecided, since the lowest states are too close to rank with confidence."]}, "run_times": {"this_property": ["r²SCAN single point with electric field gradients (12 atoms, 1,152 k-points): 27 s on 4 vCPUs (Intel Xeon).", "r²SCAN single point with electric field gradients on a coarser k-mesh as a check (12 atoms, 486 k-points): 28 s on 4 vCPUs (Intel Xeon).", "r²SCAN single point (12 atoms, 486 k-points): 30 s on 4 vCPUs (Intel Xeon).", "Together these used 5.7 vCPU-minutes."]}}